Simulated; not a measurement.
{"defect": "a vacancy of Ti", "place": "4.2 Å inside the electrode from interface 1", "stack": "monoclinic HfO₂(010) between TiN(001) electrodes", "series": ["A vacancy of Ti, in a stack of monoclinic HfO₂(010) between TiN(001) electrodes, by its depth"], "model": "The clean cell has 288 atoms and an area of 107 Å², with sides of 10.6 and 10.7 Å. It repeats the electrode and the oxide with no vacuum, so it's a shorted capacitor with two interfaces, whose outer planes of metal are 21.5 Å apart. The electrode is 5 atomic planes of rock-salt TiN(001). It's strained by +2.5% and −3.0% in the plane, to fit the oxide, which has r²SCAN's lattice. The oxide has its exact formula, with no further oxygen for the electrode. From interface 1 to 2, its planes of 8 cations have 12, 12, 16, 16, 16, 16, 13 and 11 O atoms before, between and after them. The electrode has drawn O outwards, so that the oxide's outer layers are rebuilt and have O vacancies of their own. The learned potential PET-MAD annealed its faces from 2200 K, with springs that kept the electrode whole and the layers from mixing. r²SCAN took the lowest of 3 such stacks, tried 14 local disturbances on it (none of the last round lowered it by over 0.06 eV), and relaxed its atoms and period. It is one model, and a real interface has many structures. ", "method": "Plane-wave PAW DFT, with waves that fade out about a cutoff of 510 eV and end at 561, a shifted 2×2×1 k-mesh and 0.2 eV of Gaussian smearing, extrapolated to none. The meta-GGA r²SCAN relaxed all the atoms. The screened hybrid HSE06, the meta-GGA LAK and the GGA PBEsol are single points on its structures. Each functional's last run had a search for lower electronic states, and a free spin unless a note says otherwise. A hybrid gives the oxide the widest gap of these, and is the least suited to the metal. The learned potential PET-MAD relaxed 19 starts at this site. r²SCAN relaxed 1 of the resulting forms. Before r²SCAN's lowest form was chosen, another learned potential relaxed 64 distortions of the best so far, which gave no new form to try. The lattice is the clean stack's. Every formation energy includes r²SCAN's step to a 4×4×1 mesh, which is −0.08 eV. The oxide's band edges are its bulk's in the same functional, lined up by the potential at its inner atoms. The cell is neutral, so any charge on the defect comes from the electrodes, whose Fermi level sets it. Every value is for this cell's 9.4 × 10¹³ defects per cm², with no correction to a lone defect. Inside the oxide that density favours smaller charges, lowers a positive defect's levels and raises a negative one's. No value has vibrations or temperature.", "known_errors": "Against 10 measured barriers for electrons, in stacks with stoichiometric interfaces, HSE06 was 1.34 eV off on average (42% of their size), mostly too low. That failed our check, as it did no better between like cases than predicting no change. Against 8 measured barriers for electrons, in stacks with oxidised interfaces, HSE06 was 0.80 eV off on average (25% of their size), mostly too low. That failed our check, as it did no better between like cases than predicting no change. A defect's shift of the barrier had the measured sign in 9 of 9 cases in HSE06, as a median over sites, though 7 of those medians were under 0.1 eV. No formation energy or size of a shift was checked. Where this model's barriers differ from a real gate's, a defect inside the oxide can take another charge there, and its energy differs by about its charge times that. In r²SCAN, doubling the cell's area (at one k-point) lowered the formation energies of charged defects inside the oxide by 0.07 to 0.21 eV in HfO₂ (four cases, averaging 3.5% of their mean size) and by 0.4 to 0.5 eV in SiO₂ (three, 23%). It moved two in amorphous Al₂O₃ by −0.1 and +0.7 eV, the second of which had rebuilt the small cell's glass, and two at an interface by up to 0.06 eV. A harder search, from other random starts, agreed within 0.02 eV in 22 of 23 sampled cases, and lowered one O vacancy in a glass by 1.4 eV (23%). Both used only PET-MAD. Further starts from another learned potential lowered 5 of 50 cases by over 0.1 eV, by a median of 0.4 eV (19%) and up to 4.8, and the method says whether this case had those. No search annealed, so a lower form can still be missed, above all in a glass.", "notes": ["The clean oxide has filled states of its own in its gap, 0.6 eV under the Fermi level in r²SCAN."], "conventions": "A formation energy exchanges atoms with hcp Ti. A solid element has its r²SCAN structure and no spin, and a hybrid's energy for a metal is a doubtful zero. Edges and peaks count from the Fermi level, and the near atoms' places from the defect, with z rising through the oxide from interface 1 to 2. The barrier runs from the Fermi level to the oxide's conduction edge. The bands' shift fades towards a far electrode because the two are shorted. The barrier's shift follows that of the bands back to the nearer interface, and a positive one raises the electrode's effective work function.", "the_site_in_the_clean_stack_in_r²SCAN": [{"atom": "Ti56", "bonds_angstrom": ["N 2.09", "N 2.10", "N 2.10", "N 2.12", "N 2.13", "N 2.14"], "bader_charge": 1.83}], "formation_energy_eV": {"HSE06": 3.3, "LAK": 2.65, "r²SCAN": 3.33, "PBEsol": 3.92}, "shift_of_that_barrier_eV": {"HSE06": -0.01, "LAK": -0.01, "r²SCAN": -0.01, "PBEsol": 0.0}, "agreement_of_the_functionals": {"formation_energy": "the same sign in all, with a spread of 1.27 eV, or 38% of its mean size", "shift_of_the_barrier": "within 0.02 eV of zero in all, with a spread of 0.01 eV"}, "relaxed_structure": {"r²SCAN": {"bonds_angstrom": {"N74": {"Ti104": 2.01, "Ti77": 2.05, "Ti85": 2.06, "Ti86": 2.09, "Ti76": 2.11}, "N52": {"Ti55": 2.05, "Ti64": 2.06, "Ti37": 2.08, "Ti63": 2.08, "Ti85": 2.09}, "N50": {"Ti77": 2.05, "Ti67": 2.06, "Ti29": 2.07, "Ti57": 2.07, "Ti62": 2.1}, "N53": {"Ti64": 2.05, "Ti57": 2.05, "Ti86": 2.07, "Ti38": 2.08, "Ti65": 2.08}, "N49": {"Ti67": 2.04, "Ti55": 2.06, "Ti28": 2.06, "Ti76": 2.08, "Ti66": 2.1}, "N26": {"Ti8": 2.05, "Ti37": 2.05, "Ti38": 2.05, "Ti29": 2.06, "Ti28": 2.07}}, "distances_across_the_vacancy_angstrom": {"N50–N49": {"now": 2.97, "clean": 2.9}, "N52–N53": {"now": 2.97, "clean": 2.91}, "N74–N52": {"now": 3.06, "clean": 2.96}, "N50–N26": {"now": 3.08, "clean": 2.98}, "N74–N53": {"now": 3.1, "clean": 2.98}, "N74–N50": {"now": 3.09, "clean": 2.99}}, "largest_move_of_a_host_atom_angstrom": {"within 5 Å": 0.11, "beyond": 0.03}, "near_atoms_angstrom": {"N52": [2.1, -0.43, 0.01], "N50": [-2.1, 0.45, -0.03], "N53": [-0.31, -2.16, -0.01], "N74": [0.0, -0.01, 2.2], "N49": [0.3, 2.19, -0.01], "N26": [0.0, 0.0, -2.23], "Ti57": [-2.28, -1.61, -0.01], "Ti55": [2.28, 1.61, 0.02], "Ti77": [-2.0, 0.41, 2.02], "Ti37": [2.01, -0.4, -2.07], "Ti38": [-0.3, -2.02, -2.09], "Ti28": [0.31, 2.04, -2.07], "Ti29": [-2.01, 0.41, -2.09], "Ti86": [-0.31, -2.07, 2.06], "Ti85": [2.02, -0.41, 2.1], "Ti76": [0.3, 2.08, 2.07], "Ti64": [1.71, -2.45, 0.0], "Ti67": [-1.72, 2.47, -0.03], "Ti104": [-0.1, -0.02, 4.2], "Ti63": [4.15, -0.83, 0.04], "Ti62": [-4.16, 0.86, 0.0], "Ti65": [-0.64, -4.22, -0.05], "Ti8": [0.02, 0.02, -4.27], "Ti66": [0.62, 4.26, -0.02]}}}, "electrons": {"HSE06": {"oxide_edges_nearest_the_defect_in_the_clean_stack_eV": {"valence": -4.67}, "bader_charges": {"N74": -1.74, "N52": -1.73, "N50": -1.73, "N53": -1.74, "N49": -1.74, "N26": -1.74}, "their_changes_from_the_clean_stack": {"N74": 0.15, "N52": 0.14, "N50": 0.13, "N53": 0.14, "N49": 0.13, "N26": 0.14}, "spin_on_the_near_atoms_muB": 0.0, "shift_of_the_oxide's_bands_eV_by_distance_from_that_interface": {"5 Å": -0.01, "8 Å": -0.01, "11 Å": -0.01, "14 Å": -0.02, "17 Å": -0.02}}, "LAK": {"oxide_edges_nearest_the_defect_in_the_clean_stack_eV": {"valence": -3.98}, "bader_charges": {"N74": -1.76, "N52": -1.75, "N50": -1.75, "N53": -1.76, "N49": -1.75, "N26": -1.76}, "their_changes_from_the_clean_stack": {"N74": 0.16, "N52": 0.14, "N50": 0.13, "N53": 0.14, "N49": 0.13, "N26": 0.15}, "spin_on_the_near_atoms_muB": 0.0, "shift_of_the_oxide's_bands_eV_by_distance_from_that_interface": {"5 Å": -0.01, "8 Å": -0.01, "11 Å": -0.01, "14 Å": -0.01, "17 Å": -0.01}}, "r²SCAN": {"oxide_edges_nearest_the_defect_in_the_clean_stack_eV": {"valence": -3.81}, "bader_charges": {"N74": -1.7, "N52": -1.69, "N50": -1.69, "N53": -1.69, "N49": -1.69, "N26": -1.7}, "their_changes_from_the_clean_stack": {"N74": 0.15, "N52": 0.13, "N50": 0.13, "N53": 0.14, "N49": 0.13, "N26": 0.14}, "spin_on_the_near_atoms_muB": 0.0, "shift_of_the_oxide's_bands_eV_by_distance_from_that_interface": {"5 Å": -0.01, "8 Å": -0.01, "11 Å": -0.01, "14 Å": -0.01, "17 Å": -0.01}}, "PBEsol": {"oxide_edges_nearest_the_defect_in_the_clean_stack_eV": {"valence": -3.33}, "bader_charges": {"N74": -1.6, "N52": -1.59, "N50": -1.59, "N53": -1.59, "N49": -1.59, "N26": -1.6}, "their_changes_from_the_clean_stack": {"N74": 0.15, "N52": 0.13, "N50": 0.13, "N53": 0.14, "N49": 0.13, "N26": 0.14}, "spin_on_the_near_atoms_muB": 0.0, "shift_of_the_oxide's_bands_eV_by_distance_from_that_interface": {"5 Å": 0.0, "8 Å": 0.0, "11 Å": 0.0, "14 Å": 0.0, "17 Å": 0.0}}}, "run_times": ["search of the defect's forms with the learned potential PET-MAD (287 atoms): 163 s on 16 vCPUs (AMD EPYC).", "relaxation with r²SCAN, 2 runs (287 to 288 atoms): 193 to 786 s each on 16 vCPUs (AMD EPYC, Intel Xeon 6975P-C).", "single point with r²SCAN, 4 runs (287 to 288 atoms): 371 to 1,260 s each on 32 vCPUs (AMD EPYC, Intel Xeon).", "relaxations with a learned potential, and not DFT (287 atoms): 10 s on one shared H100.", "single point with HSE06 (288 atoms): 215 s on one H200.", "run in the DFT code that needed a larger machine (287 atoms): 6,396 s on 60 vCPUs (AMD EPYC).", "single point with HSE06 (287 atoms): 277 s on one H100.", "single point with LAK, 2 runs (287 to 288 atoms): 1,003 to 2,759 s each on 32 vCPUs (AMD EPYC 9755, Intel Xeon).", "single point with PBEsol, 2 runs (287 to 288 atoms): 452 to 1,922 s each on 32 vCPUs (AMD EPYC, AMD EPYC 9755)."]}